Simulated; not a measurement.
{"material": "P6₃/mmc Co(10-10) on Pm-3m FeCo(110)", "family": "joints between two conductors", "design": {"substrate": "FeCo", "film": "Co", "fit": 1}, "method": "One abrupt interface between two stoichiometric slabs in vacuum, at 0 K, with the film strained to the substrate. Indices are on the axes of each space group's standard setting. Each crystal was relaxed beforehand in r²SCAN+rVV10 in VASP. The learned potential PET-MAD ranked its faces and endings, and with D3 chose the arrangement, and but for magnetic metals and some other magnets set the film's thinning and inner displacements and each slab's far face, which DFT holds as they are. r²SCAN+rVV10 in our DFT code (PAW, 480 eV, dipole correction) relaxed up to 6 Å on each side of the interface, and the same atoms of each slab alone, for up to three pairs of endings. The values are those of the pair with the highest work of separation less the cost of its two cuts, which is the potential's less what the bare slabs gain in DFT.", "check_against_measurements": {"summary": "The works were compared with published values for 30 pairs. The 6 pairs of solid elements, whose values rest on estimated surface energies, were 0.27 J/m² off (root mean square), but the 24 of a metal on a carbide, nitride or boride, mostly measured as liquid drops and then raised by 28% (the median by which the solid metals' calculated surface energies exceed their liquids' measured surface tensions), were 1.3 J/m² too high on average, and their differences hardly beat predicting none (1.15 against 1.26 J/m²). The work functions of 41 faces, nearly all of elements, were 0.31 eV off, and 0.11 eV too low on average. Works between other compounds, and the distance, are unchecked. About a fifth of the library was added after this comparison: most of its magnets, ordered alloys and semimetals, every crystal of over 24 atoms, and those with Pr, Nd or a noble gas.", "properties": {"work of separation": {"bar": "missed, with an error in a change of 1.18 J/m², against a bar of 0.45 and 1.44 for predicting no change", "least_change_taken_as_resolved": "1.45 J/m²"}, "contact potential": {"bar": "missed, with an error in a change of 0.41 eV, against a bar of 0.30 and 0.82 for predicting no change", "least_change_taken_as_resolved": "0.45 eV"}}}, "warnings": ["Nothing tests how far the two crystals would react in time, or whether this interface could be grown. Other faces, endings or oxygen contents can give very different values."], "substrate": {"formula": "FeCo", "space_group": "Pm-3m", "lattice_lengths_A": [2.828, 2.828, 2.828], "face": "(110)", "cells_in_the_ending": 1, "outer_planes_before_relaxing": "FeCo, FeCo at 2.0 Å", "on_the_relaxed_bare_face": "each element's outermost atom lies at a depth of 0.0 Å for Fe and 0.1 Å for Co", "bare_work_function_eV": 5.01}, "film": {"formula": "Co", "space_group": "P6_3/mmc", "lattice_lengths_A": [2.466, 2.466, 4.003], "face": "(10-10)", "cells_in_the_ending": 1, "outer_planes_before_relaxing": "Co, Co at 0.7 Å, Co at 2.1 Å, Co at 2.8 Å", "note": "The lattice lengths are the unstrained crystal's, and the bare levels the strained film's.", "bare_work_function_eV": 4.86}, "fit": "6 cells of Co(10-10) on 5 of FeCo(110), with [0001] along [1-10], in 56.5 Å² and 132 atoms; the film is strained by −0.1% and −4.5% in the plane and +2.5% along its normal", "values": {"work_of_separation_J_per_m2": 4.66, "shortest_distance_across_A": 2.26, "contact_potential_eV": -0.16}, "standard_errors": {}, "definitions": {"work_of_separation_J_per_m2": "The energy to part the interface into two relaxed slabs, with the film still strained.", "shortest_distance_across_A": "The shortest distance between an atom of the substrate and one of the film.", "contact_potential_eV": "The film's work function less the substrate's, on the bare faces that join."}, "search": ["the learned potential PET-MAD, with D3's dispersion, relaxed 32 placings, and has a work of separation of 5.10 J/m² for this one", "FeCo ends, before relaxing and in one cell of its face, in FeCo, FeCo at 2.0 Å", "Co ends, before relaxing and in one cell of its face, in Co, Co at 0.7 Å, Co at 2.1 Å, Co at 2.8 Å", "the potential has no spin, and was given Cr in place of Fe and Ni in place of Co", "in the search, ferromagnetic FeCo kept its bulk's structure throughout", "in the search, ferromagnetic Co kept its bulk's structure throughout"], "other_endings": [], "bonding": "shortest distance across 2.26 Å (Co–Co, the film's atom first); contacts within 1.17 times their covalent radii and 0.7 Å of both atoms' shortest: Co–Co 23.0 per nm² at 2.26–2.94 Å, Co–Fe 28.3 per nm² at 2.33–2.95 Å", "structure": {"cell_A": [[0.0, 3.999, 0.0], [-14.14, 0.0, 0.0], [0.0, 0.0, 38.4]], "symbols": "Fe Co Fe Co Fe Co Fe Co Fe Co Fe Co Fe Co Fe Co Fe Co Fe Co Fe Co Fe Co Fe Co Fe Co Fe Co Fe Co Fe Co Fe Co Fe Co Fe Co Fe Co Fe Co Fe Co Fe Co Fe Co Fe Co Fe Co Fe Co Fe Co Fe Co Co Co Co Co Co Co Co Co Co Co Co Co Co Co Co Co Co Co Co Co Co Co Co Co Co Co Co Co Co Co Co Co Co Co Co Co Co Co Co Co Co Co Co Co Co Co Co Co Co Co Co Co Co Co Co Co Co Co Co Co Co Co Co Co Co Co Co Co Co Co Co Co", "substrate_atoms": 60, "positions_from_the_learned_potential_A": [[-11.31, 2.0, 7.44], [-9.9, 0.0, 7.44], [-11.31, 0.0, 9.43], [-9.9, 2.0, 9.43], [-11.31, 2.0, 11.43], [-9.9, 0.0, 11.43], [-11.31, 0.0, 13.43], [-9.9, 2.0, 13.43], [-11.31, 2.0, 15.43], [-9.9, 0.0, 15.43], [-11.31, 0.0, 17.43], [-9.9, 2.0, 17.43], [-8.48, 2.0, 7.44], [-7.07, 0.0, 7.44], [-8.48, 0.0, 9.43], [-7.07, 2.0, 9.43], [-8.48, 2.0, 11.43], [-7.07, 0.0, 11.43], [-8.48, 0.0, 13.43], [-7.07, 2.0, 13.43], [-8.48, 2.0, 15.43], [-7.07, 0.0, 15.43], [-8.48, 0.0, 17.43], [-7.07, 2.0, 17.43], [-5.66, 2.0, 7.44], [-4.24, 0.0, 7.44], [-5.66, 0.0, 9.43], [-4.24, 2.0, 9.43], [-5.66, 2.0, 11.43], [-4.24, 0.0, 11.43], [-5.66, 0.0, 13.43], [-4.24, 2.0, 13.43], [-5.66, 2.0, 15.43], [-4.24, 0.0, 15.43], [-5.66, 0.0, 17.43], [-4.24, 2.0, 17.43], [-2.83, 2.0, 7.44], [-1.41, 0.0, 7.44], [-2.83, 0.0, 9.43], [-1.41, 2.0, 9.43], [-2.83, 2.0, 11.43], [-1.41, 0.0, 11.43], [-2.83, 0.0, 13.43], [-1.41, 2.0, 13.43], [-2.83, 2.0, 15.43], [-1.41, 0.0, 15.43], [-2.83, 0.0, 17.43], [-1.41, 2.0, 17.43], [0.0, 2.0, 7.44], [-12.73, 0.0, 7.44], [0.0, 0.0, 9.43], [-12.73, 2.0, 9.43], [0.0, 2.0, 11.43], [-12.73, 0.0, 11.43], [0.0, 0.0, 13.43], [-12.73, 2.0, 13.43], [0.0, 2.0, 15.43], [-12.73, 0.0, 15.43], [0.0, 0.0, 17.43], [-12.73, 2.0, 17.43], [-6.6, 1.14, 30.96], [-5.42, 3.14, 30.24], [-7.78, 1.14, 28.78], [-6.6, 3.14, 28.05], [-6.6, 1.14, 26.59], [-5.42, 3.14, 25.86], [-7.78, 1.14, 24.4], [-6.6, 3.14, 23.67], [-6.6, 1.14, 22.21], [-5.42, 3.14, 21.48], [-7.78, 1.14, 20.02], [-6.6, 3.14, 19.29], [-8.96, 1.14, 30.96], [-7.78, 3.14, 30.24], [-10.14, 1.14, 28.78], [-8.96, 3.14, 28.05], [-8.96, 1.14, 26.59], [-7.78, 3.14, 25.86], [-10.14, 1.14, 24.4], [-8.96, 3.14, 23.67], [-8.96, 1.14, 22.21], [-7.78, 3.14, 21.48], [-10.14, 1.14, 20.02], [-8.96, 3.14, 19.29], [-11.32, 1.14, 30.96], [-10.14, 3.14, 30.24], [-12.49, 1.14, 28.78], [-11.32, 3.14, 28.05], [-11.32, 1.14, 26.59], [-10.14, 3.14, 25.86], [-12.49, 1.14, 24.4], [-11.32, 3.14, 23.67], [-11.32, 1.14, 22.21], [-10.14, 3.14, 21.48], [-12.49, 1.14, 20.02], [-11.32, 3.14, 19.29], [-13.67, 1.14, 30.96], [-12.49, 3.14, 30.24], [-0.71, 1.14, 28.78], [-13.67, 3.14, 28.05], [-13.67, 1.14, 26.59], [-12.49, 3.14, 25.86], [-0.71, 1.14, 24.4], [-13.67, 3.14, 23.67], [-13.67, 1.14, 22.21], [-12.49, 3.14, 21.48], [-0.71, 1.14, 20.02], [-13.67, 3.14, 19.29], [-1.89, 1.14, 30.96], [-0.71, 3.14, 30.24], [-3.07, 1.14, 28.78], [-1.89, 3.14, 28.05], [-1.89, 1.14, 26.59], [-0.71, 3.14, 25.86], [-3.07, 1.14, 24.4], [-1.89, 3.14, 23.67], [-1.89, 1.14, 22.21], [-0.71, 3.14, 21.48], [-3.07, 1.14, 20.02], [-1.89, 3.14, 19.29], [-4.25, 1.14, 30.96], [-3.07, 3.14, 30.24], [-5.42, 1.14, 28.78], [-4.25, 3.14, 28.05], [-4.25, 1.14, 26.59], [-3.07, 3.14, 25.86], [-5.42, 1.14, 24.4], [-4.25, 3.14, 23.67], [-4.25, 1.14, 22.21], [-3.07, 3.14, 21.48], [-5.42, 1.14, 20.02], [-4.25, 3.14, 19.29]], "relaxed_positions_A": [[-11.31, 2.0, 7.44], [-9.9, 0.0, 7.44], [-11.31, 0.0, 9.43], [-9.9, 2.0, 9.43], [-11.31, 2.0, 11.43], [-9.9, 0.0, 11.43], [-11.31, 0.0, 13.42], [-9.9, 2.0, 13.41], [-11.31, 2.01, 15.39], [-9.9, 0.01, 15.41], [-11.31, 0.09, 17.49], [-9.94, 2.03, 17.31], [-8.48, 2.0, 7.44], [-7.07, 0.0, 7.44], [-8.48, 0.0, 9.43], [-7.07, 2.0, 9.43], [-8.48, 2.0, 11.43], [-7.07, 0.0, 11.43], [-8.48, -0.0, 13.43], [-7.07, 2.0, 13.43], [-8.5, 2.0, 15.4], [-7.08, -0.01, 15.43], [-8.53, 0.07, 17.5], [-7.16, 1.98, 17.35], [-5.66, 2.0, 7.44], [-4.24, 0.0, 7.44], [-5.66, 0.0, 9.43], [-4.24, 2.0, 9.43], [-5.66, 2.0, 11.43], [-4.24, 0.0, 11.43], [-5.65, -0.0, 13.45], [-4.24, 1.99, 13.44], [-5.66, 1.99, 15.46], [-4.24, -0.02, 15.45], [-5.69, 0.0, 17.46], [-4.24, 1.94, 17.43], [-2.83, 2.0, 7.44], [-1.41, 0.0, 7.44], [-2.83, 0.0, 9.43], [-1.41, 2.0, 9.43], [-2.83, 2.0, 11.43], [-1.41, 0.0, 11.43], [-2.83, -0.0, 13.44], [-1.42, 2.0, 13.43], [-2.82, 1.99, 15.45], [-1.4, -0.01, 15.43], [-2.79, 0.01, 17.46], [-1.32, 1.99, 17.35], [0.0, 2.0, 7.44], [-12.73, 0.0, 7.44], [0.0, 0.0, 9.43], [-12.73, 2.0, 9.43], [0.0, 2.0, 11.43], [-12.73, 0.0, 11.43], [-0.0, -0.0, 13.43], [-12.73, 2.0, 13.41], [0.02, 2.0, 15.4], [-12.72, 0.01, 15.41], [0.04, 0.07, 17.5], [-12.68, 2.03, 17.31], [-6.61, 0.79, 30.89], [-5.43, 2.79, 30.16], [-7.79, 0.79, 28.7], [-6.61, 2.79, 27.97], [-6.61, 0.79, 26.51], [-5.43, 2.79, 25.78], [-7.8, 0.79, 24.37], [-6.62, 2.81, 23.61], [-6.62, 0.83, 22.2], [-5.44, 2.87, 21.5], [-7.74, 0.75, 19.95], [-6.56, 2.87, 19.35], [-8.96, 0.79, 30.89], [-7.79, 2.79, 30.16], [-10.14, 0.79, 28.7], [-8.96, 2.79, 27.97], [-8.96, 0.79, 26.51], [-7.79, 2.79, 25.78], [-10.15, 0.76, 24.35], [-8.97, 2.78, 23.58], [-8.98, 0.75, 22.15], [-7.79, 2.79, 21.45], [-10.12, 0.61, 19.86], [-8.91, 2.64, 19.3], [-11.32, 0.79, 30.89], [-10.14, 2.79, 30.16], [-12.5, 0.79, 28.7], [-11.32, 2.79, 27.97], [-11.32, 0.79, 26.51], [-10.14, 2.79, 25.78], [-12.49, 0.76, 24.35], [-11.32, 2.78, 23.56], [-11.32, 0.72, 22.11], [-10.15, 2.74, 21.4], [-12.52, 0.61, 19.86], [-11.32, 2.57, 19.26], [-13.68, 0.79, 30.89], [-12.5, 2.79, 30.16], [-0.72, 0.79, 28.7], [-13.68, 2.79, 27.97], [-13.68, 0.79, 26.51], [-12.5, 2.79, 25.78], [-0.7, 0.79, 24.37], [-13.67, 2.78, 23.57], [-13.66, 0.75, 22.15], [-12.5, 2.74, 21.39], [-0.76, 0.75, 19.95], [-13.74, 2.63, 19.3], [-1.89, 0.79, 30.89], [-0.72, 2.79, 30.16], [-3.07, 0.79, 28.7], [-1.89, 2.79, 27.97], [-1.89, 0.79, 26.51], [-0.72, 2.79, 25.78], [-3.07, 0.81, 24.37], [-1.89, 2.81, 23.61], [-1.88, 0.82, 22.2], [-0.71, 2.79, 21.44], [-3.09, 0.95, 20.01], [-1.95, 2.86, 19.35], [-4.25, 0.79, 30.89], [-3.07, 2.79, 30.16], [-5.43, 0.79, 28.7], [-4.25, 2.79, 27.97], [-4.25, 0.79, 26.51], [-3.07, 2.79, 25.78], [-5.44, 0.81, 24.37], [-4.25, 2.83, 23.62], [-4.25, 0.86, 22.19], [-3.07, 2.86, 21.5], [-5.41, 0.95, 20.0], [-4.25, 3.02, 19.43]], "largest_force_eV_per_A": 0.065}, "run_times": ["structure search with the learned potential PET-MAD and D3 (132 atoms): 105 s on 16 vCPUs (AMD EPYC).", "r²SCAN+rVV10 relaxation of a slab in our DFT code, 5 runs (60 to 132 atoms): 188 to 3,819 s each on 16 vCPUs (AMD EPYC, Intel Xeon).", "r²SCAN+rVV10 single point of a slab in our DFT code (132 atoms): 578 s on 60 vCPUs (Intel Xeon).", "r²SCAN+rVV10 single point of a slab in our DFT code, 2 runs (60 to 72 atoms): 45 to 48 s each on 16 vCPUs (AMD EPYC, Intel Xeon).", "r²SCAN+rVV10 single point of a slab in our DFT code, with no result as it stopped with an error, 2 runs: 545 to 593 s each on 16 vCPUs (AMD EPYC)."]}